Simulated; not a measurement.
{"formula": "K2ZnBr4", "space_group": "P2_1", "property": "Pockels effect", "method": {"name": "r²SCAN perturbation theory for χ⁽²⁾, the Raman tensors and the Born charges, and r²SCAN+rVV10 finite displacements for the vibrations at Γ, in a clamped cell at 0 K and at low optical frequency", "program": "The DFT code, with our own scripts for combining those by Veithen, Gonze and Ghosez's formula", "known_error": "In our tests on ten bulk crystals with gaps over 1.5 eV in r²SCAN, a main entry was typically 16% from the measured one and 0.6 to 1.3 times it, but three or four times off against films of AlN and GaN, and other entries were rougher."}, "notes": ["r is in Voigt's notation, with x along a, y along b and z normal to both. Symmetry gives the entries that aren't listed, and all change sign in the inverted crystal.", "Each largest value is over all polarisations of the light and directions of the field. The field's sense, which isn't given, is the one that makes r positive, and its parts' signs follow that.", "A field E changes the refractive index n by −n³rE/2.", "The electrons' and the ions' parts are given for the six largest entries only.", "The remaining notes are on the crystal's structure and ground state.", "The gap of a halide in r²SCAN+rVV10 is typically 25 to 35% too narrow, by our tests."], "values": {"largest_r_pm_per_V": 3.08, "largest_n3r_pm_per_V": 14.4, "largest_n3r_over_the_permittivity_along_the_field_pm_per_V": 1.7, "of_the_largest_r": {"light_polarised": "along c", "field": "along b", "electrons_part_pm_per_V": 0.16, "ions_part_pm_per_V": 2.92, "clamped_permittivity_along_the_field": 8.47, "vibrations_that_give_most": [{"frequency_cm-1": 34, "part_pm_per_V": 2.55, "kinetic_energy": "80% on Br and 19% on K"}, {"frequency_cm-1": 99, "part_pm_per_V": 0.49, "kinetic_energy": "49% on K and 48% on Br"}]}, "r_pm_per_V": {"r32": -2.73, "r52": 1.0, "r22": 0.49, "r43": -0.47, "r12": -0.22, "r63": 0.15, "r61": -0.12, "r41": 0.04}, "electrons_parts_pm_per_V": {"r32": -0.17, "r52": 0.0, "r22": 0.49, "r43": -0.16, "r12": -0.12, "r63": 0.0}, "ions_parts_pm_per_V": {"r32": -2.57, "r52": 1.0, "r22": 0.0, "r43": -0.31, "r12": -0.1, "r63": 0.14}, "refractive_indices_for_light_polarised": {"at θ = 28° from z and φ = 180° from x": 1.671, "at θ = 62° from z and φ = 0° from x": 1.673, "along b": 1.679}}, "structure": {"cell": {"a": 7.167, "b": 7.399, "c": 8.934, "beta": 108.71}, "sites": [["K", "2a", 0.2124, 0, 0.05], ["K", "2a", 0.2704, -0.0021, 0.571], ["Zn", "2a", 0.2189, 0.5308, 0.7961], ["Br", "2a", 0.0181, 0.2634, 0.7427], ["Br", "2a", 0.0241, 0.2702, 0.2703], ["Br", "2a", 0.4006, 0.5582, 0.073], ["Br", "2a", 0.419, 0.5506, 0.6272]], "relaxed_in": "r²SCAN+rVV10", "starting_structure": "a measured one from the Crystallography Open Database"}, "ground_state": {"method": "r²SCAN+rVV10", "program": "dft", "energy_above_hull_meV_per_atom": 0, "magnetic_order": "none"}, "notes_on_the_results": {"notes": ["The electrons' response keeps r²SCAN's own gap, which is about 4.4 eV on its k-mesh, though a mesh can miss the band edges. The cell is clamped, as above its acoustic resonances, so the part that a piezoelectric strain adds is left out.", "An assumed error of 0.06 eV/Å² in the force constants could change the largest r by about 0.63 pm/V.", "The product n³r is largest for about the same light and field as r.", "The ratio of n³r to the clamped permittivity along the field is largest for about the same light and field as r."]}, "run_times": {"this_property": ["r²SCAN DFPT Raman tensors and χ⁽²⁾ with their ground state (14 atoms, 18 k-points, 48-point k-mesh for the density and further k-points of its own for the field's response): 1.9 min on 16 vCPUs (AMD EPYC).", "r²SCAN+rVV10 finite-difference Γ-point phonons with their ground state (14 atoms, 24 k-points): 2.2 min on 16 vCPUs (AMD EPYC).", "r²SCAN DFPT permittivity and Born charges with their ground state (14 atoms, 24 k-points, further k-points of its own for the field's response): 23 s on 16 vCPUs (AMD EPYC).", "Together these used 72 vCPU-minutes."]}}